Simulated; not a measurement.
{"formula": "SrZnGa2", "space_group": "Pnma", "property": "plasma frequency and Fermi velocity", "method": {"name": "r²SCAN", "program": "The DFT code and BoltzTraP2 26.3.1", "known_error": "In our tests on 28 metals, its plasma frequencies missed the measured ones by 13% in the median and were mostly too high, most of all in the magnets Fe and FeSn, at 1.7 and 2.6 times the measured."}, "notes": ["BoltzTraP2 interpolated the bands from 960 irreducible k-points. The sums over the Fermi surface are at 300 K, without spin–orbit coupling. The plasma frequency is Drude's, unscreened. All electrons are taken to have one mean free path λ, which isn't calculated. Correlations that make electrons heavier are left out."], "values": {"plasma_frequency_eV": 3.0, "rms_fermi_velocity_1e5_m_per_s": 4.55, "resistivity_times_mean_free_path_1e-16_ohm_m2": 26.0, "lowest_plasma_frequency_eV": 2.03, "highest_plasma_frequency_eV": 4.09, "resistivity_times_mean_free_path_along_best_axis_1e-16_ohm_m2": 14.3, "resistivity_times_mean_free_path_along_worst_axis_1e-16_ohm_m2": 53.7}, "structure": {"cell": {"a": 14.776, "b": 4.298, "c": 11.248}, "sites": [["Sr", "4c", 0.0516, 0.25, 0.2434], ["Sr", "4c", 0.2965, 0.25, 0.0185], ["Zn", "4c", 0.05, 0.25, 0.9493], ["Zn", "4c", 0.3012, 0.25, 0.316], ["Ga", "4c", 0.0211, 0.25, 0.5448], ["Ga", "4c", 0.1129, 0.25, 0.736], ["Ga", "4c", 0.2828, 0.25, 0.728], ["Ga", "4c", 0.3726, 0.25, 0.5296]], "relaxed_in": "r²SCAN", "starting_structure": "a calculated one from the Alexandria database"}, "ground_state": {"method": "r²SCAN", "program": "dft", "energy_above_hull_meV_per_atom": 45, "magnetic_order": "none"}, "notes_on_the_results": {"notes": ["The plasma frequency is 4.09 eV along b, 2.49 along a and 2.03 along c, with a root mean square of 3.00. On their own k-mesh, these sums have 0.37 states per eV and atom at the Fermi level.", "The resistivity times λ is 14.3 × 10⁻¹⁶ Ω m² along b, 37.5 along a and 53.7 along c, with a harmonic mean of 26.0."]}, "run_times": {"this_property": ["r²SCAN single point with band energies, 9 runs (32 atoms, 72 k-points): from 35 s (bands at 32 k-points) to 6.0 min (bands at 320 k-points) on 16 vCPUs (Intel Xeon), summing to 29 min.", "BoltzTraP2, band interpolation and Boltzmann transport, 5 runs (32 atoms): from 2 s (15 bands, 32 irreducible k-points) to 7 s (18 bands, 960 irreducible k-points) on 4 vCPUs (Intel Xeon), summing to 17 s.", "Together these used 7.8 vCPU-hours."]}}